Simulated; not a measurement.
{"formula": "Zr2Pd9Ag", "space_group": "P4/mmm", "property": "Bader charges", "method": {"name": "r²SCAN, with Bader's analysis of the density", "program": "our DFT code", "known_error": "In our tests on over 100 crystals, our DFT code's and VASP's mean charges of an element differed by 0.01 e in the median, and by about 0.3 e at most, in perchlorates, where our DFT code's match a calculation with all the electrons."}, "notes": ["Sites are numbered by element in the order of the structure's list, and are given only where an element's atoms differ by 0.05 e or more.", "A Bader charge is not an oxidation state: in a salt it's usually smaller, and in an alloy it also counts how the atoms share the space.", "Our own script averages the atoms' charges, and gives any maximum of the density on a bond between two like atoms of a non-metal or metalloid to those atoms.", "Electrons between the atoms, as in an electride, count as an atom's unless the density has a maximum there."], "structure": {"cell": {"a": 3.992, "c": 11.946}, "sites": [["Zr", "2g", 0, 0, 0.3278], ["Pd", "1c", 0.5, 0.5, 0], ["Pd", "2e", 0, 0.5, 0.5], ["Pd", "2h", 0.5, 0.5, 0.3358], ["Pd", "4i", 0, 0.5, 0.17], ["Ag", "1a", 0, 0, 0]], "relaxed_in": "r²SCAN", "starting_structure": "a calculated one from the Alexandria database"}, "values": {"mean_charges_e": {"Zr": 1.82, "Pd": -0.42, "Ag": 0.1}, "charges_of_unlike_sites_e": {"Pd1": -0.13, "Pd2": -0.55, "Pd3": -0.54, "Pd4": -0.36}, "mean_basin_volumes_Å3": {"Zr": 12.3, "Pd": 16.7, "Ag": 15.7}}, "ground_state": {"method": "r²SCAN", "program": "our DFT code", "energy_above_hull_meV_per_atom": 1, "magnetic_order": "none"}, "run_times": {"this_property": ["Our DFT code, r²SCAN single point with Bader charges (12 atoms, 486 k-points): 32 s on 4 vCPUs (AMD EPYC)."]}}